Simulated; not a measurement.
{"formula": "YAuGa2", "space_group": "Cmcm", "property": "electric field gradients and quadrupole couplings", "method": {"name": "r²SCAN", "program": "dft", "known_error": "These runs use's own PAW data, which differ from the ground state's."}, "notes": ["The gradients are for atoms at rest. Vzz is the tensor's principal value of largest size. A coupling is the size of eQVzz/h, for the isotope's tabulated quadrupole moment Q (Stone, IAEA, INDC(NDS)-0833, 2021).", "Spin–orbit coupling is left out, which can move the gradients at and beside Au. In our tests it moved some heavy elements' by next to nothing, and Bi's in Bi₂Se₃ by over half."], "caution": "Some of these results are doubtful; see the notes after them.", "structure": {"cell": {"a": 4.478, "b": 10.285, "c": 6.623}, "sites": [["Y", "4c", 0, 0.0904, 0.25], ["Au", "4c", 0, 0.7966, 0.25], ["Ga", "8f", 0, 0.3805, 0.0521]], "relaxed_in": "r²SCAN", "starting_structure": "a calculated one from the Alexandria database"}, "values": {"sites": {"Y": {"Vzz_1e21_V_per_m2": 1.38, "asymmetry": 0.45}, "Au": {"Vzz_1e21_V_per_m2": -5.66, "asymmetry": 0.9, "Vzz_axis": "along b (towards a neighbouring Y)", "isotope": "197Au", "quadrupole_coupling_size_MHz": 74.8, "highest_NQR_line_MHz": 42.1}, "Ga": {"Vzz_1e21_V_per_m2": 2.08, "asymmetry": 0.2, "isotope": "69Ga", "quadrupole_coupling_size_MHz": 8.61, "highest_NQR_line_MHz": 4.33}}}, "ground_state": {"method": "r²SCAN", "program": "dft", "energy_above_hull_meV_per_atom": 4, "magnetic_order": "none"}, "notes_on_the_results": {"notes": ["By Löwdin's projections in the DFT code, Au's d orbitals hold 9.51 electrons, and dxy + dx²−y² − (dxz + dyz)/2 − dz² is +0.01, with z along the axis of Vzz. These counts move charge from anions to cations, so they compare only between sites with like neighbours, and to about 0.03 electron. A positive imbalance makes Vzz more positive, but uneven p orbitals, which aren't counted, often outweigh it.", "The gradient at Au is less sure than the known error says. Those of linear gold(I) were 11 to 38% too small, and those of square-planar gold(III) up to 1.9 mm/s off, most of all where the measured one is near zero.", "At Y and Ga, a coarser mesh of k-points may change the gradient by up to a quarter, or by 0.04 × 10²¹ V/m² where it is small.", "Where the asymmetry is near 1, Vzz's sign and axis say little."]}, "run_times": {"this_property": ["r²SCAN single point with electric field gradients (8 atoms, 2,560 k-points): 97 s on 4 vCPUs (Intel Xeon).", "r²SCAN single point with electric field gradients on a coarser k-mesh as a check (8 atoms, 1,350 k-points): 78 s on 4 vCPUs (Intel Xeon).", "r²SCAN single point (8 atoms, 600 k-points): 36 s on 4 vCPUs (AMD EPYC).", "Together these used 14 vCPU-minutes."]}}